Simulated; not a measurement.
{"property": "core-level binding energies and their shifts (XPS)", "surface": "bare Al(111)", "species": "What this step leaves on the surface.", "step": "Dissociative adsorption, on bare Al(111): GaMe₃ dissociates at its bond to Me", "equation": "GaMe₃ → GaMe₂* + Me*", "notation": "A star marks what is bound to the surface. Me is methyl.", "molecules": ["GaMe₃, trimethylgallium (TMGa)"], "structure_from": "r²SCAN+rVV10 in our DFT code relaxed it, after a search with a learned potential. In that functional the step's energy is -0.64 eV, where a negative one is downhill. That doesn't show that the step occurs, and the product may have lower forms.", "series": ["Core levels after a step on several surfaces: GaMe₃ dissociates at its bond to Me, changing the surface", "Core levels after a step on bare Al(111): MMe₃ dissociates at its bond to Me, changing the central atom M"], "slab": "The slab was cut from the bulk crystal, with 4 atomic layers. The lowest 2 are held at the bulk's places. Here its cell has 64 Al, Ga, 3 C and 9 H in all, on 1.10 nm², which makes 0.91 of the added species per nm².", "definition": "A binding energy is the energy that takes one electron out of that atom's core shell, with the other electrons relaxed and the nuclei held, as in the main line of an X-ray photoelectron spectrum (XPS). It counts from the Fermi level. For a shift from a gas, the clean face's work function is added. A shift is this line less the other, so that a positive one is a higher binding energy. Its initial-state part is the change in the depth of the shell's Kohn–Sham level without a hole, and its final-state part is the rest, which is negative where the hole is better screened. Satellites, multiplets and vibrations are left out.", "method": "Plane-wave PAW DFT in VASP 6.6.1, in r²SCAN, RPBE and PBEsol, all on that one structure, with a cutoff of 450 eV, real-space projectors, Gaussian smearing of 0.15 eV, a Γ-centred 3×3 mesh, and the Coulomb kernel cut off across the vacuum. The PAW files are Al_GW, Ga_d, C and H. Each energy is the difference of two self-consistent total energies, with and without the hole (ΔSCF). The hole is spherical and has no spin, and the rest of the core is frozen. The runs have no spin. The electron goes to the Fermi level. Our own classical correction, for a charge and its mirror image with the calculated dipole, takes out the repulsion of the hole's periodic images. Charges are Bader's, from critic2, and count the hole's own. They're only a rough guide to a shift, since a hole makes its atom's basin swell, and the border between two atoms of one element moves easily. So a species' gain of Bader electrons overstates what the hole draws from the slab, most of all where its atom is bonded to the surface. A bond here is a distance within about 0.4 Å of the sum of two covalent radii.", "scale": "The calculation gives only differences, so each functional is made to match one measured line of each element, which no shift depends on: Ga 2p3/2 at 1116.4 eV from the Fermi level in gallium (as given by the X-Ray Data Booklet); C 1s at 290.84 eV in CH4 gas (as given by Wang and Chong, 2025); Al 2p3/2 at 72.7 eV from the Fermi level in aluminium (as given by Preobrajenski et al., 2021).", "known_errors": "Our lab check was on faces of metals, clean and with atoms or small molecules. r²SCAN missed 19 measured shifts of the substrate's own top atoms by 0.07 eV on average, or 20% of their mean size (RPBE by 0.06 eV and PBEsol by 0.06 eV), and by 0.1 at most, and had the right sign in 15 of the 15 of 0.2 eV or more. It missed 34 binding energies by 0.20 eV on average, or 0.05% (RPBE by 0.26 eV and PBEsol by 0.27 eV), and by 0.7 at most. In a change of those from one species or surface to another it missed by 0.29 eV, or 23% of the changes' mean size. That met our own marks. It had no case like this one, with such a species on this sort of substrate, so these values' errors may be larger. The scale of Ga is set in a metallic crystal, and carries over to other materials less well. On such scales r²SCAN's binding energies of gases were off from measurements by -0.1 to +0.1 eV for Sn, -1.2 to -0.3 eV for Ti, -1.1 to -0.3 eV for Cr, +0.3 to +0.4 eV for Fe and +0.2 to +0.9 eV for Co (at most 0.3%), and no other element was tested. A distance between such a line and another element's has that error too, and shifts between like compounds should be surer. On the molecules by which we chose the PAW files, r²SCAN's shifts differed on average from those of all-electron PySCF, whose whole core relaxes, by 0.04 eV for Ga (2%; 4 molecules; 0.29 eV in the final-state part alone), 0.05 eV for C (1%; 10 molecules; 0.03 eV in the final-state part alone) and 0.15 eV for Al (6%; 6 molecules; 0.09 eV in the final-state part alone). In tests on Al, Cu or Ru, a line moved by 0.02 eV on average and 0.07 at most with the holes twice as far apart, at the same coverage (6 holes, in PBEsol); by 0.01 eV on average and 0.02 at most with a finer k-mesh (6 holes, in PBEsol); by 0.04 eV on average and 0.14 at most with a cutoff of 600 eV and exact projectors (6 holes, in r²SCAN). At the top of a tall species the holes' distance moved one by 0.11 eV. No thicker slab of a metal was tested. No shift of a surface species from a free molecule was checked against measurements, and such a one also has the error of the face's vacuum level. The lines are for this coverage, and include the field of the species in the other cells. In three PBEsol tests outside metals, a quarter of the coverage moved a line by 0.14 to 0.37 eV, or 14 to 27% of the species' change to the vacuum level. A line also depends on its structure: bonds 0.02 Å shorter moved one molecule's Hf 4f by 0.22 eV.", "substrate": {"about": "Its own lines are of a hole in a supercell of 64 atoms of the bulk crystal, at the slab's calculated lattice. The scales' crystals have lattices of their own, so even a pure metal's line can differ a little from the one that sets its scale.", "binding_energy_eV": {"Al 2p3/2": {"r²SCAN": 72.65, "RPBE": 72.64, "PBEsol": 72.64}}, "clean_face's_work_function_eV": {"r²SCAN": 4.07, "RPBE": 3.97, "PBEsol": 4.1}, "work_function_with_the_species_in_r²SCAN_eV": 4.11}, "lines": [{"line": "Ga 2p3/2", "atom": "Ga1", "which_is": "Ga in C2H6Ga, bonded to 2 C, and to 3 Al of the surface", "atoms_like_it_with_itself": 1, "bond_lengths_ang": {"C": [1.99, 1.99], "surface Al": [2.73, 2.8, 2.81]}, "height_over_the_clean_face's_outermost_heavy_atom_ang": 2.2, "binding_energy_eV": {"r²SCAN": 1116.27, "RPBE": 1116.25, "PBEsol": 1116.24}, "shifts": [{"from": "free GaMe3's Ga bonded to 3 C", "eV": {"r²SCAN": -2.82, "RPBE": -2.79, "PBEsol": -2.73}, "initial-state_part_in_r²SCAN_eV": 0.54, "final-state_part_in_r²SCAN_eV": -3.36}], "in_r²SCAN": {"bader_charge_without_and_with_the_hole_e": [0.46, 0.16], "species'_gain_of_bader_electrons_with_the_hole": 1.23, "correction_for_the_hole's_images_already_included_eV": 0.0}}, {"line": "C 1s", "atom": "C2", "which_is": "C in CH3, bonded to 3 H, and to Al of the surface", "atoms_like_it_with_itself": 1, "bond_lengths_ang": {"H": [1.09, 1.09, 1.09], "surface Al": [2.01]}, "height_over_the_clean_face's_outermost_heavy_atom_ang": 2.6, "binding_energy_eV": {"r²SCAN": 283.08, "RPBE": 283.14, "PBEsol": 283.21}, "shifts": [{"from": "free GaMe3's C bonded to 3 H and Ga", "eV": {"r²SCAN": -2.43, "RPBE": -2.45, "PBEsol": -2.37}, "initial-state_part_in_r²SCAN_eV": 0.01, "final-state_part_in_r²SCAN_eV": -2.44}], "in_r²SCAN": {"bader_charge_without_and_with_the_hole_e": [-0.74, -1.35], "species'_gain_of_bader_electrons_with_the_hole": 0.51, "correction_for_the_hole's_images_already_included_eV": -0.04}}, {"line": "C 1s", "atom": "C3", "which_is": "C in C2H6Ga, bonded to 3 H and Ga", "atoms_like_it_with_itself": 2, "bond_lengths_ang": {"H": [1.09, 1.09, 1.09], "Ga": [1.99]}, "height_over_the_clean_face's_outermost_heavy_atom_ang": 3.3, "binding_energy_eV": {"r²SCAN": 283.43, "RPBE": 283.5, "PBEsol": 283.55}, "shifts": [{"from": "free GaMe3's C bonded to 3 H and Ga", "eV": {"r²SCAN": -2.07, "RPBE": -2.09, "PBEsol": -2.02}, "initial-state_part_in_r²SCAN_eV": 0.36, "final-state_part_in_r²SCAN_eV": -2.43}], "in_r²SCAN": {"bader_charge_without_and_with_the_hole_e": [-0.39, -1.22], "species'_gain_of_bader_electrons_with_the_hole": 0.71, "correction_for_the_hole's_images_already_included_eV": -0.07}}, {"line": "Al 2p3/2", "atom": "Al4", "which_is": "surface Al bonded to 6 Al, and to C of the species", "atoms_like_it_with_itself": 1, "bond_lengths_ang": {"Al": [2.88, 2.88, 2.88, 2.88, 2.89, 2.89], "species C": [2.01]}, "height_over_the_clean_face's_outermost_heavy_atom_ang": 0.6, "binding_energy_eV": {"r²SCAN": 72.56, "RPBE": 72.61, "PBEsol": 72.62}, "shifts": [{"from": "the substrate's own line", "eV": {"r²SCAN": -0.09, "RPBE": -0.04, "PBEsol": -0.02}, "initial-state_part_in_r²SCAN_eV": -0.18, "final-state_part_in_r²SCAN_eV": 0.09}], "in_r²SCAN": {"bader_charge_without_and_with_the_hole_e": [0.99, -0.24], "correction_for_the_hole's_images_already_included_eV": 0.0}}, {"line": "Al 2p3/2", "atom": "Al5", "which_is": "surface Al bonded to 9 Al, and to Ga of the species", "atoms_like_it_with_itself": 3, "bond_lengths_ang": {"Al": "2.78 to 2.89", "species Ga": [2.81]}, "height_over_the_clean_face's_outermost_heavy_atom_ang": 0.0, "binding_energy_eV": {"r²SCAN": 72.6, "RPBE": 72.64, "PBEsol": 72.67}, "shifts": [{"from": "the substrate's own line", "eV": {"r²SCAN": -0.05, "RPBE": 0.0, "PBEsol": 0.03}, "initial-state_part_in_r²SCAN_eV": 0.04, "final-state_part_in_r²SCAN_eV": -0.09}], "in_r²SCAN": {"bader_charge_without_and_with_the_hole_e": [0.07, -1.36], "range_of_the_like_atoms'_initial-state_shifts_from_this_one_eV": [-0.16, 0.0], "correction_for_the_hole's_images_already_included_eV": 0.0}}], "agreement_of_the_functionals": {"shifts_whose_sign_they_agree_on": 3, "shifts_whose_sign_they_disagree_on": 0, "other_shifts_within_0.1_eV_of_zero_in_one_or_more": 2, "their_mean_span": "0.08 eV, or 5% of the shifts' mean size"}, "clean_face's_top_atoms'_binding_energies_in_r²SCAN_eV": ["Al bonded to 9 Al, 0.0 Å deep: 72.58", "Al bonded to 12 Al, 2.3 Å deep: 72.63"], "structure": {"about": "In Å, with z along the outward normal. The atoms with lines are numbered, and the rest of the species and the slab's nearest atoms follow.", "cell_ang": [[11.281, 0.0, 0.0], [-5.641, 9.77, 0.0], [0.0, 0.0, 22.0]], "atoms": ["Ga1 0.00 0.00 0.00", "C2 0.03 -3.40 0.33", "C3 -1.67 -0.08 1.08", "Al4 0.01 -3.30 -1.67", "Al5 1.42 -0.85 -2.28", "H 0.07 -4.44 0.66", "H -0.87 -2.95 0.76", "H 0.90 -2.89 0.75", "C 1.67 -0.02 1.09", "H 1.44 -0.47 2.06", "H 1.98 1.01 1.24", "H 2.49 -0.56 0.62", "H -1.43 -0.52 2.05", "H -2.02 0.94 1.24", "H -2.47 -0.65 0.62", "Al 0.01 1.64 -2.18", "Al 0.01 -0.01 -4.53", "Al 1.39 -2.48 -4.55", "Al -1.39 -0.85 -2.28", "Al 2.83 -3.28 -2.29", "Al 2.83 -0.02 -4.59", "Al 4.24 -0.83 -2.28", "Al 2.84 1.62 -2.28", "Al 1.43 -5.73 -2.29", "Al -1.41 -5.73 -2.29", "Al -2.80 -3.28 -2.28", "Al 0.01 -4.87 -4.54", "Al -1.37 -2.48 -4.55", "Al 7.06 -0.83 -2.28"]}, "run_times": ["the ground state of a slab in VASP, in PBEsol and then RPBE and then r²SCAN (77 atoms): 443 s on 16 vCPUs (Intel Xeon).", "a core hole of a slab in VASP, in PBEsol and then RPBE and then r²SCAN, 5 runs (77 atoms): 404 to 554 s each on 16 vCPUs (AMD EPYC)."]}